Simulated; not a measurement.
{"formula": "Ti5Mo3", "space_group": "Pmm2", "property": "orbital make-up of the electronic states", "method": {"name": "r²SCAN, with Löwdin's projections of the states", "program": "our DFT code", "known_error": "In our tests on 61 crystals, our DFT code and VASP agreed within 0.05 eV on a centre and 1 point on a share nine times in ten, but another choice of orbitals often changes a share by 10 to 60% of itself, and typically moves a centre by 0.1 eV, or by 0.3 for an early metal's d and 0.7 for a metal's p."}, "notes": ["Our DFT code projects the states on free atoms' orbitals, made orthogonal by Löwdin's method, and our own script averages over energy, so counts and shares are approximate.", "A shell's centre is the mean energy of the middle 80% of its filled states, over all its element's atoms, and its marks are the means around their 10% and 90% points. Its count includes its share of the bonds, so a formally empty shell has one too.", "Energies are from the Fermi level, and states are counted down to −17 eV. A shell may have gaps between its marks, so its centre is a mean and needn't be a level. Weight in a distant band can pull a mark far out, and the centre too.", "Densities of states are of both spins, and are converged to about 5%, except beside narrow peaks and in dips. Those at the Fermi level are averaged over about 0.1 eV, so beside a steep edge they take in its tail.", "The rest of the states lies in shells that aren't named, such as most elements' outer s, or in no orbital, as between the atoms. Most metals' empty p shells aren't projected on, so their neighbours' counts and shares take in part of that weight."], "structure": {"cell": {"a": 3.176, "b": 6.358, "c": 6.476}, "sites": [["Ti", "1a", 0, 0, 0], ["Ti", "1a", 0, 0, 0.4574], ["Ti", "1b", 0, 0.5, 0.001], ["Ti", "2h", 0.5, 0.2653, 0.7213], ["Mo", "1b", 0, 0.5, 0.4736], ["Mo", "2h", 0.5, 0.2532, 0.2384]], "relaxed_in": "r²SCAN", "starting_structure": "a calculated one from the Alexandria database"}, "values": {"filled_shells": {"Ti 3d": {"electrons_per_atom": 2.9, "centre_eV": -1.29, "lower_mark_eV": -3.0, "upper_mark_eV": -0.2}, "Mo 4d": {"electrons_per_atom": 5.5, "centre_eV": -2.06, "lower_mark_eV": -3.6, "upper_mark_eV": -0.5}}, "states_at_the_fermi_level_per_eV_per_atom": 1.42, "mean_states_per_eV_per_atom_in_ranges_from_the_fermi_level": {"−1.5 to 0 eV": 1.32, "−0.3 to 0 eV": 1.35, "0 to 0.3 eV": 1.38, "0 to 1.5 eV": 0.85}, "shares_at_the_fermi_level_percent": {"Ti 3d": 64, "Mo 4d": 21, "the rest": 15}, "states_at_the_fermi_level_per_eV_per_atom_of_its_element": {"Ti 3d": 1.44, "Mo 4d": 0.8}}, "ground_state": {"method": "r²SCAN", "program": "our DFT code", "energy_above_hull_meV_per_atom": 60, "magnetic_order": "none"}, "notes_on_the_results": {"notes": ["Within 1.5 eV of the Fermi level the density of states, per eV and atom and averaged over about 0.1 eV, is highest (1.55) at −0.60 eV. It stays above half of that from −1.93 to +0.72 eV, which reaches beyond those 1.5 eV. Within 1.5 eV of the Fermi level it is lowest (0.47) at +1.00 eV."]}, "run_times": {"this_property": ["Our DFT code, r²SCAN single point with density of states (8 atoms, 396 k-points, 2,310-point k-mesh for the density of states): 41 s on 16 vCPUs (AMD EPYC)."]}}